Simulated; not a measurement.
{"formula": "Cs2Cu2PaS4", "space_group": "C2/m", "property": "Bader charges", "method": {"name": "r²SCAN+rVV10, with Bader's analysis of the density", "program": "our DFT code", "known_error": "In our tests on over 100 crystals, our DFT code's and VASP's mean charges of an element differed by 0.01 e in the median, and by about 0.3 e at most, in perchlorates, where our DFT code's match a calculation with all the electrons."}, "notes": ["Sites are numbered by element in the order of the structure's list, and are given only where an element's atoms differ by 0.05 e or more.", "A Bader charge is not an oxidation state: in a salt it's usually smaller, and in an alloy it also counts how the atoms share the space.", "Our own script averages the atoms' charges, and gives any maximum of the density on a bond between two like atoms of a non-metal or metalloid to those atoms.", "The values leave out spin–orbit coupling.", "The remaining notes are on the crystal's structure and ground state.", "Few compounds of Pa have been made, so a missing competing phase is likelier than usual.", "A partly filled 5f shell has several states in r²SCAN, and a calculation can end in one that is up to 0.1 eV per atom above the lowest, with another gap and another ranking of the magnetic orders.", "r²SCAN puts the filled 5f levels of protactinium too high and the empty ones too low, so the real gap may be much wider than r²SCAN's.", "The ground state's two gaps alone don't show whether spin–orbit coupling has inverted the bands.", "r²SCAN+rVV10 can choose the wrong magnetic order, or give one to a crystal that really has none."], "caution": "The crystal's structure or ground state is in some doubt; see the notes after the results.", "values": {"mean_charges_e": {"Cs": 0.77, "Cu": 0.47, "Pa": 2.12, "S": -1.15}, "charges_of_unlike_sites_e": {"S1": -1.1, "S2": -1.21}, "mean_basin_volumes_Å3": {"Cs": 33.7, "Cu": 13.0, "Pa": 19.7, "S": 26.7}}, "structure": {"cell": {"a": 14.501, "b": 3.926, "c": 8.135, "beta": 108.2}, "sites": [["Cs", "4i", 0.1393, 0, 0.5575], ["Cu", "4i", 0.3215, 0, 0.0197], ["Pa", "2a", 0, 0, 0], ["S", "4i", 0.1951, 0, 0.1497], ["S", "4i", 0.4755, 0, 0.221]], "relaxed_in": "r²SCAN+rVV10", "starting_structure": "a calculated one from the Alexandria database"}, "ground_state": {"method": "r²SCAN+rVV10", "program": "our DFT code", "energy_above_hull_meV_per_atom": 0, "magnetic_order": "antiferromagnetic"}, "notes_on_the_results": {"notes": ["The remaining notes are on the crystal's structure and ground state.", "The ground state's moments on protactinium are the spins alone, without the orbital moments that spin–orbit coupling brings. The real moments on protactinium, and their order, may be quite different, or they may vanish."]}, "run_times": {"this_property": ["Our DFT code, r²SCAN+rVV10 single point with Bader charges (18 atoms, 240 k-points, spin-polarised): 2.4 min on 16 vCPUs (Intel Xeon)."]}}